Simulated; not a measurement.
{"formula": "SrLaCu2AmO6", "space_group": "I4mm", "property": "band gap", "method": {"name": "HSE06, without phonons or spin–orbit coupling", "program": "our DFT code", "known_error": "We have no test on such magnets, and in our tests on four magnetic dioxides of actinides HSE06 missed the measured gap by 0.3 eV on average."}, "notes": ["Whether the gap is direct is judged in the zone of the magnetic cell, which is twice as large as the crystal's primitive cell and folds its bands.", "With americium this gap may depend on the code: in our one test, of its diiodide, VASP's was 0.4 eV narrower than our DFT code's.", "HSE06 with spin–orbit coupling isn't set up here for magnets.", "Spin–orbit coupling, which is left out, splits a partly filled f shell, and may change this gap markedly.", "The remaining notes are on the crystal's structure and ground state.", "Nearly all the compounds of Am from which the hull is built are copies of like elements' compounds, so a missing competing phase is likelier than usual.", "r²SCAN binds monovalent Cu in oxides too weakly against divalent Cu and the metal, by about 0.1 eV for each Cu atom in our test against measurement. So it makes Cu₂O unstable against CuO and Cu, though the real one is stable.", "A partly filled 5f shell has several states in r²SCAN, and a calculation can end in one that is up to 0.1 eV per atom above the lowest, with another gap and another ranking of the magnetic orders. In our tests against measurement, r²SCAN bound trivalent americium too weakly, by about 0.8 eV for each Am atom, and tetravalent by 0.4. So it can make americium divalent where it really isn't.", "The ground state's moments on americium are the spins alone, without the orbital moments that spin–orbit coupling brings. In trivalent americium, the usual kind, the orbital moment cancels the spin, so americium may really have no moment.", "r²SCAN puts the filled 5f levels of americium too high and the empty ones too low, so the real gap may be much wider than r²SCAN's, as it was by 1.5 to 2 eV in our tests of three dioxides.", "r²SCAN can choose the wrong magnetic order, or give one to a crystal that really has none."], "caution": "Some of these results are doubtful; see the notes after them.", "structure": {"cell": {"a": 3.833, "c": 19.688}, "sites": [["Sr", "2a", 0, 0, 0], ["La", "2a", 0, 0, 0.3601], ["Cu", "2a", 0, 0, 0.5913], ["Cu", "2a", 0, 0, 0.7639], ["Am", "2a", 0, 0, 0.1778], ["O", "2a", 0, 0, 0.4729], ["O", "2a", 0, 0, 0.8763], ["O", "4b", 0, 0.5, 0.1025], ["O", "4b", 0, 0.5, 0.2571]], "relaxed_in": "r²SCAN", "starting_structure": "a guess, made by putting other elements into another crystal's structure, with its cell estimated from like compounds, by learned potentials and a fit to DFT's volumes"}, "values": {"band_gap_eV": 2.28, "gap_type": "indirect", "least_direct_gap_eV": 2.45, "band_gap_with_spin_orbit_eV": null}, "ground_state": {"method": "r²SCAN", "program": "our DFT code", "energy_above_hull_meV_per_atom": 56, "band_gap_eV": 0.16, "band_gap_with_spin_orbit_eV": 0.0, "magnetic_order": "antiferromagnetic"}, "notes_on_the_results": {"notes": ["The moments change markedly in HSE06: one on Cu is 0.68 μB and has turned over, against 0.48 μB in r²SCAN."]}, "run_times": {"this_property": ["Our DFT code, HSE06 single point with band energies, 2 runs (22 atoms, 32 k-points, bands at 2 k-points, spin-polarised): 42 to 46 min each on 16 vCPUs (AMD EPYC).", "Our DFT code, PBEsol+U single point, 2 runs (22 atoms, 15 k-points, spin-polarised): 10 to 11 s each on 4 vCPUs (AMD EPYC).", "Our DFT code, PBEsol+U search for the lowest filling of the orbitals (22 atoms, 15 k-points, spin-polarised, light settings): 23 s on 4 vCPUs (AMD EPYC).", "Together these used 24 vCPU-hours."]}}